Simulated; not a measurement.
{"formula": "AuScS2", "space_group": "P2/c", "property": "electric field gradients and quadrupole couplings", "method": {"name": "r²SCAN", "program": "dft", "known_error": "These runs use's own PAW data, which differ from the ground state's."}, "notes": ["The gradients are for atoms at rest. Vzz is the tensor's principal value of largest size. A coupling is the size of eQVzz/h, for the isotope's tabulated quadrupole moment Q (Stone, IAEA, INDC(NDS)-0833, 2021).", "Spin–orbit coupling is left out, which can move the gradients at and beside Au. In our tests it moved some heavy elements' by next to nothing, and Bi's in Bi₂Se₃ by over half.", "The remaining notes are on the crystal's structure and ground state.", "The gap in r²SCAN is typically 20 to 30% too narrow, by our tests."], "values": {"sites": {"Au": {"Vzz_1e21_V_per_m2": -42.2, "asymmetry": 0.05, "Vzz_axis": "towards a neighbouring S", "isotope": "197Au", "quadrupole_coupling_size_MHz": 558, "highest_NQR_line_MHz": 279}, "Sc": {"Vzz_1e21_V_per_m2": 0.85, "asymmetry": 0.67, "isotope": "45Sc", "quadrupole_coupling_size_MHz": 4.51, "highest_NQR_line_MHz": 0.92}, "S": {"Vzz_1e21_V_per_m2": 7.49, "asymmetry": 0.06, "isotope": "33S", "quadrupole_coupling_size_MHz": 12.6, "highest_NQR_line_MHz": 6.29}}}, "structure": {"cell": {"a": 7.023, "b": 3.821, "c": 6.576, "beta": 100.47}, "sites": [["Au", "2a", 0, 0, 0], ["Sc", "2f", 0.5, 0.2351, 0.25], ["S", "4g", 0.3027, 0.2557, 0.5443]], "relaxed_in": "r²SCAN", "starting_structure": "a calculated one from the Alexandria database"}, "ground_state": {"method": "r²SCAN", "program": "dft", "energy_above_hull_meV_per_atom": 47, "magnetic_order": "none"}, "notes_on_the_results": {"notes": ["Among the atoms of Au, Vzz lies along 2 different directions.", "By Löwdin's projections in the DFT code, Au's d orbitals hold 9.70 electrons, and dxy + dx²−y² − (dxz + dyz)/2 − dz² is +0.23, with z along the axis of Vzz. These counts move charge from anions to cations, so they compare only between sites with like neighbours, and to about 0.03 electron. A positive imbalance makes Vzz more positive, but uneven p orbitals, which aren't counted, often outweigh it.", "The gradient at Au is less sure than the known error says. Those of linear gold(I) were 11 to 38% too small, and those of square-planar gold(III) up to 1.9 mm/s off, most of all where the measured one is near zero."]}, "run_times": {"this_property": ["r²SCAN single point with electric field gradients (8 atoms, 210 k-points): 28 s on 4 vCPUs (Intel Xeon).", "r²SCAN single point (8 atoms, 210 k-points): 35 s on 4 vCPUs (Intel Xeon).", "Together these used 4.2 vCPU-minutes."]}}